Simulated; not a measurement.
{"formula": "Na3Sr3SbAs2", "space_group": "P-62m", "property": "relaxed structure and formation energy", "method": {"name": "r²SCAN+rVV10", "program": "dft"}, "notes": ["A learned potential took the relaxation's first steps, and DFT finished it. No distortion of lower symmetry was looked for, except any that an order of spins or orbitals brings, so the crystal may be unstable against one.", "The values with spin–orbit coupling rest on a further run, with no atom moved. All the others leave it out.", "The hull is built from a list of measured and predicted phases of these elements, in the same method. Most of those were relaxed by a learned potential and then loosely by DFT, which in a few left the potential's cell as it was.", "Our list of phases has no other structure of this formula, so none was compared.", "The gap in r²SCAN+rVV10 is typically 20 to 30% too narrow, by our tests."], "structure": {"cell": {"a": 7.908, "c": 4.672}, "sites": [["Na", "3f", 0.2503, 0, 0], ["Sr", "3g", 0.5712, 0, 0.5], ["Sb", "1b", 0, 0, 0.5], ["As", "2c", "1/3", "2/3", 0]], "relaxed_in": "r²SCAN+rVV10", "before_relaxation": {"source": "a calculated one from the Open Quantum Materials Database", "space_group": "P-62m", "cell": {"a": 7.936, "c": 4.662}, "sites": [["Na", "3f", 0.2517, 0, 0], ["Sr", "3g", 0.5729, 0, 0.5], ["Sb", "1b", 0, 0, 0.5], ["As", "2c", "1/3", "2/3", 0]]}}, "values": {"formation_energy_eV_per_atom": -1.048, "energy_above_hull_meV_per_atom": 10, "cohesive_energy_eV_per_atom": 3.06, "band_gap_eV": 1.32, "gap_is_direct": true, "least_direct_gap_eV": 1.32, "density_g_per_cm3": 3.96, "volume_Å3_per_atom": 28.11, "magnetic_order": "none", "formation_energy_with_spin_orbit_eV_per_atom": -1.049, "band_gap_with_spin_orbit_eV": 1.25, "least_direct_gap_with_spin_orbit_eV": 1.25, "dimensions_of_bonding": 3, "is_polar": false, "nearest_neighbours_Å": {"Na–As": 3.02, "Na–Sb": 3.06, "Sr–As": 3.31}, "neighbours": {"Na": "2 As at 3.02 Å and 2 Sb at 3.06 Å [NaAs₂Sb₂ tetrahedron, angles 98 to 115°]", "Sr": "4 As at 3.31 Å and 1 Sb at 3.39 Å [SrAs₄, all to one side, with angles of 87, 90 and 160°]", "Sb": "6 Na at 3.06 Å and 3 Sr at 3.39 Å", "As": "3 Na at 3.02 Å and 6 Sr at 3.31 Å [AsNa₃Sr₆ tricapped trigonal prism]"}, "shortest_distances_of_other_pairs_Å": {"Na–Na": 3.43, "Na–Sr": 3.45}, "lowest_mixture_of_other_formulas": [{"formula": "NaSrAs", "space_group": "P-62m", "share_of_atoms": 0.667, "formation_energy_eV_per_atom": -1.074, "structure_is_from": "the Materials Project"}, {"formula": "NaSrSb", "space_group": "P-62m", "share_of_atoms": 0.333, "formation_energy_eV_per_atom": -1.029, "structure_is_by_analogy": true}], "energy_above_that_mixture_meV_per_atom": 10}, "notes_on_the_results": {"notes": ["Through its 4 As, Sr shares edges with 6 Sr, and corners with 8 Sr (Sr–As–Sr 138°). That count leaves out Na and Sb.", "The formation energy is relative to bcc Na, fcc Sr (ferromagnetic in r²SCAN+rVV10, unlike the real metal; the moments lower that metal by about 8 meV per Sr atom), rhombohedral Sb and grey As.", "No moments survive from a start with parallel spins.", "The band gap is direct, at Γ."], "on_the_method": {"known_error": "On compounds with a large volume per atom in our tests, it missed measured formation enthalpies by 0.06 eV per atom and volumes by 1.7% on average. Its competing phases and elements may have used any of our builds. Put on one zero, their energies agreed within 0.13 meV per atom in nine of ten, but about one magnetic run in fifty ended in another state."}}, "run_times": {"relaxation_and_ground_state": ["The learned potential PET-MAD, first guess at the structure, which DFT may not use (9 atoms): 11 s on 4 vCPUs (AMD EPYC).", "r²SCAN+rVV10 single point, 3 runs (9 atoms): from 14 s (45 k-points) to 21 s (200 k-points) on 4 vCPUs (Intel Xeon), summing to 54 s.", "r²SCAN+rVV10 relaxation (9 atoms, 45 k-points, 5 steps): 17 s on 4 vCPUs (Intel Xeon).", "r²SCAN+rVV10 single point with band energies, 2 runs (9 atoms, 45 k-points): 11 s (bands at 3 k-points) and 48 s (bands at 52 k-points) on 4 vCPUs (Intel Xeon).", "r²SCAN+rVV10+SOC single point with band energies (9 atoms, 45 k-points, bands at 8 k-points): 7 s on 16 vCPUs (AMD EPYC).", "Together these used 11 vCPU-minutes."]}}